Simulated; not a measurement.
{"formula": "Fe6Ge5", "space_group": "C2/m", "property": "magnetic moments under pressure", "method": {"name": "r²SCAN, from cells of slightly less and more volume with the shape and atoms relaxed, at 0 K", "program": "dft", "known_error": "In our tests of r²SCAN on three strongly magnetic metals, the net moment's fall with pressure was within 12% of the measured one in two of them, but three times too small in YFe₂, and in 29 crystals whose d ln m/d ln V was 1 or more, another meta-GGA found no magnetic order in half, and typically differed by a factor of two in the rest."}, "notes": ["The remaining notes are on the crystal's structure and ground state.", "r²SCAN puts the magnetic metals Cr, Fe and Co too low in energy beside many of their compounds, so one that has been made can seem unstable, most of all where that element is among its competing phases.", "r²SCAN can give a metal moments that are too large, or that the real one lacks, and can choose the wrong order."], "caution": "Some of these results are doubtful; see the notes after them.", "structure": {"cell": {"a": 9.848, "b": 7.941, "c": 7.772, "beta": 107.58}, "sites": [["Fe", "4e", 0.25, 0.25, 0], ["Fe", "4g", 0, 0.2514, 0], ["Fe", "4i", 0.0634, 0, 0.7728], ["Fe", "4i", 0.387, 0, 0.52], ["Fe", "8j", 0.1988, 0.247, 0.3231], ["Ge", "4i", 0.1386, 0, 0.5018], ["Ge", "4i", 0.151, 0, 0.1108], ["Ge", "4i", 0.346, 0, 0.8849], ["Ge", "8j", 0.0603, 0.3024, 0.7123]], "relaxed_in": "r²SCAN", "starting_structure": "a calculated one from the Materials Project"}, "values": {"log_moment_slope_with_log_volume": 1.1, "hydrostatic_bulk_modulus_GPa": 128}, "ground_state": {"method": "r²SCAN", "program": "dft", "energy_above_hull_meV_per_atom": 103, "magnetic_order": "ferromagnetic"}, "notes_on_the_results": {"notes": ["With 2% less and more volume (steps of 0.02 in ln V), and the shape and atoms relaxed, in the same magnetic order, the pressure changes by +2.75 and −2.36 GPa, which is a bulk modulus of 128 GPa. Each 1% of volume changes a by 0.31%, b by 0.36% and c by 0.30%, and the angles too.", "The integral of the spin density's size, which is 1.39 μB per atom, changes by −2.09% when squeezed and by +2.31% when stretched, so d ln m/d ln V is 1.10. The net moment changes by −0.226 and +0.277 μB per formula unit.", "Its elastic constants didn't settle whether the structure is mechanically stable, and these results are for it with its symmetry kept."]}, "run_times": {"this_property": ["r²SCAN relaxation in a fixed cell, 7 runs (22 atoms, 320 k-points, spin-polarised): from 2.2 min (2 steps) to 3.8 min (6 steps) on 16 vCPUs (AMD EPYC), summing to 21 min."]}}